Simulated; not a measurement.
{"formula": "AgBiSbS4", "space_group": "Imma", "property": "electric field gradients and quadrupole couplings", "method": {"name": "r²SCAN+rVV10", "program": "dft", "known_error": "In our tests on 74 crystals, 83 quadrupole couplings of various elements lay typically 10% from the measured ones, and within 25% four times in five, though small ones can be far off."}, "notes": ["The gradients are for atoms at rest. Vzz is the tensor's principal value of largest size. A coupling is the size of eQVzz/h, for the isotope's tabulated quadrupole moment Q (Stone, IAEA, INDC(NDS)-0833, 2021, and for Bi arXiv:2503.19488). A site's number counts its element's sites in the structure's order. The gradients are calculated with harder PAW data than usual, which can change the gradients at elements other than Bi by about a tenth.", "Spin–orbit coupling is left out, which can move the gradients at and beside Bi and Sb. In our tests it moved some heavy elements' by next to nothing, and Bi's in Bi₂Se₃ by over half."], "caution": "Some of these results are doubtful; see the notes after them.", "structure": {"cell": {"a": 7.714, "b": 7.975, "c": 11.218}, "sites": [["Ag", "4e", 0, 0.25, 0.6299], ["Bi", "4a", 0, 0, 0], ["Sb", "4c", 0.25, 0.25, 0.25], ["S", "8h", 0, 0.0162, 0.2523], ["S", "8i", 0.2471, 0.25, 0.4839]], "relaxed_in": "r²SCAN+rVV10", "starting_structure": "a calculated one from the Alexandria database"}, "values": {"sites": {"Ag": {"Vzz_1e21_V_per_m2": 2.84, "asymmetry": 0.31}, "Bi": {"Vzz_1e21_V_per_m2": 8.25, "asymmetry": 0.62, "Vzz_axis": "at 84° to its shortest bond (to S)", "isotope": "209Bi", "quadrupole_coupling_size_MHz": 84.2, "highest_NQR_line_MHz": 13.6}, "Sb": {"Vzz_1e21_V_per_m2": -4.9, "asymmetry": 0.39, "isotope": "121Sb", "quadrupole_coupling_size_MHz": 64.3, "highest_NQR_line_MHz": 18.8}, "S1": {"Vzz_1e21_V_per_m2": -6.12, "asymmetry": 0.15, "isotope": "33S", "quadrupole_coupling_size_MHz": 10.3, "highest_NQR_line_MHz": 5.16}, "S2": {"Vzz_1e21_V_per_m2": 7.18, "asymmetry": 0.28, "isotope": "33S", "quadrupole_coupling_size_MHz": 12.0, "highest_NQR_line_MHz": 6.1}}}, "ground_state": {"method": "r²SCAN+rVV10", "program": "dft", "energy_above_hull_meV_per_atom": 70, "magnetic_order": "none"}, "notes_on_the_results": {"notes": ["By Löwdin's projections, Bi's p orbital along the axis of Vzz holds 0.71 electrons, and the two across it 0.73 each on average. These counts move charge from anions to cations, so they compare only between sites with like neighbours, and to about 0.03 electron. In our tests an imbalance of under 0.2 electron followed the gradient poorly.", "At Ag, Sb, S1 and S2, a coarser mesh of k-points may change the gradient by up to a quarter, or by 0.04 × 10²¹ V/m² where it is small."]}, "run_times": {"this_property": ["r²SCAN+rVV10 single point with electric field gradients, 2 runs (14 atoms, 800 eV cutoff): 33 s (300 k-points) and 52 s (576 k-points) on 16 vCPUs (AMD EPYC).", "r²SCAN+rVV10 single point (14 atoms, 300 k-points): 18 s on 16 vCPUs (AMD EPYC).", "Together these used 27 vCPU-minutes."]}}